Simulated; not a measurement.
{"formula": "ZnS", "space_group": "P3m1", "property": "Seebeck coefficient against doping and temperature", "of": {"carriers": "electrons"}, "method": {"name": "Boltzmann equation at a constant relaxation time, on HSE06's bands with spin–orbit coupling, as our own script fitted them to its levels and r²SCAN's", "program": "The DFT code and BoltzTraP2 26.3.1", "known_error": "In our only tests with gaps over 1 eV in r²SCAN, on three oxides and TiCoSb, whose gaps reach 2.2 eV, it fell short of all 14 measured coefficients, typically by a third. Our checks add no k-points between the lines that a note describes, so a value can occasionally be off by several times what they show, above all where many bands cross near an edge, as in a supercell."}, "notes": ["Each mass is that of one parabolic band with as many electrons and the same conductivity or Seebeck coefficient.", "The values without an axis are for grains of all orientations side by side.", "While one sign of carrier conducts, the coefficient depends on how the relaxation time changes with energy, and not on its length. The second set of values has scattering in proportion to the density of states, which in doped crystals missed measurements by more, nearly always falling short, and sometimes had the wrong sign.", "The highest power factor is sought among the dopings of 10¹⁷ to 10²¹ per cm³ that give the coefficient the carriers' own sign, and leave the Fermi level within 0.5 eV of the gap.", "Doping only moves the Fermi level in the static crystal's bands, which is crude at 10²¹ per cm³. Phonon drag and polarons are left out, and whether the crystal can be so doped or so heated isn't calculated.", "The remaining notes are on the crystal's structure and ground state.", "The gap in r²SCAN is typically 20 to 30% too narrow, by our tests."], "structure": {"cell": {"a": 3.809, "c": 43.621}, "sites": [["Zn", "1a", 0, 0, 0], ["Zn", "1a", 0, 0, 0.143], ["Zn", "1a", 0, 0, 0.286], ["Zn", "1a", 0, 0, 0.5715], ["Zn", "1a", 0, 0, 0.7145], ["Zn", "1b", "1/3", "2/3", 0.0714], ["Zn", "1b", "1/3", "2/3", 0.2145], ["Zn", "1b", "1/3", "2/3", 0.4288], ["Zn", "1b", "1/3", "2/3", 0.643], ["Zn", "1b", "1/3", "2/3", 0.8572], ["Zn", "1c", "2/3", "1/3", 0.3573], ["Zn", "1c", "2/3", "1/3", 0.5002], ["Zn", "1c", "2/3", "1/3", 0.7858], ["Zn", "1c", "2/3", "1/3", 0.9287], ["S", "1a", 0, 0, 0.0535], ["S", "1a", 0, 0, 0.1966], ["S", "1a", 0, 0, 0.3395], ["S", "1a", 0, 0, 0.625], ["S", "1a", 0, 0, 0.7679], ["S", "1b", "1/3", "2/3", 0.125], ["S", "1b", "1/3", "2/3", 0.2681], ["S", "1b", "1/3", "2/3", 0.4824], ["S", "1b", "1/3", "2/3", 0.6966], ["S", "1b", "1/3", "2/3", 0.9108], ["S", "1c", "2/3", "1/3", 0.4108], ["S", "1c", "2/3", "1/3", 0.5537], ["S", "1c", "2/3", "1/3", 0.8393], ["S", "1c", "2/3", "1/3", 0.9822]], "relaxed_in": "r²SCAN", "starting_structure": "a calculated one from the Materials Project"}, "values": {"net_doping_per_cm3": [1e+18, 1e+19, 1e+20, 1e+21], "seebeck_coefficient_microvolt_per_K": {"300 K": [-286, -114, -29, null], "600 K": [-378, -191, -58, null], "900 K": [-433, -241, -86, null]}, "seebeck_coefficient_with_scattering_by_density_of_states_microvolt_per_K": {"300 K": [-242, -79, -13, null], "600 K": [-327, -144, -28, null], "900 K": [-379, -189, -45, null]}, "seebeck_coefficient_by_axis_microvolt_per_K": {"a": {"300 K": [-290, -118, -31, null], "600 K": [-380, -192, -61, null], "900 K": [-434, -242, -88, null]}, "c": {"300 K": [-278, null, null, null], "600 K": [null, null, null, null], "900 K": [null, null, null, null]}}, "conductivity_over_relaxation_time_1e18_per_ohm_m_s": {"300 K": [0.13, 1.2, 10, null], "600 K": [0.12, 1.2, 10, null], "900 K": [0.12, 1.1, 9.8, null]}, "conductivity_over_relaxation_time_by_axis_1e18_per_ohm_m_s": {"a": {"300 K": [0.13, 1.3, 11, null], "600 K": [0.13, 1.2, 11, null], "900 K": [0.12, 1.2, 10, null]}, "c": {"300 K": [0.13, null, null, null], "600 K": [null, null, null, null], "900 K": [null, null, null, null]}}, "fermi_level_above_the_conduction_band_bottom_eV": {"300 K": [-0.02, 0.07, 0.34, null], "600 K": [-0.1, 0.05, 0.34, null], "900 K": [-0.2, 0.0, 0.32, null]}, "conductivity_mass_in_electron_masses": {"300 K": [0.21, 0.23, 0.27, null], "600 K": [0.23, 0.24, 0.28, null], "900 K": [0.24, 0.25, 0.29, null]}, "seebeck_mass_in_electron_masses": {"300 K": [0.2, 0.2, 0.21, null], "600 K": [0.2, 0.21, 0.21, null], "900 K": [0.21, 0.21, 0.22, null]}, "highest_power_factor_over_relaxation_time_1e10_W_per_m_K2_s": {"300 K": 1.6, "600 K": 4.8, "900 K": 8.4}, "doping_at_that_power_factor_per_cm3": {"300 K": 6e+18, "600 K": 3e+19, "900 K": 4e+19}, "seebeck_coefficient_at_that_power_factor_microvolt_per_K": {"300 K": -144, "600 K": -129, "900 K": -140}, "gap_of_these_bands_eV": 3.38}, "ground_state": {"method": "r²SCAN", "program": "dft", "energy_above_hull_meV_per_atom": 0, "magnetic_order": "none"}, "notes_on_the_results": {"notes": ["The bands are r²SCAN's, corrected by a fit to HSE06's own levels at 35 k-points. Near the edges the fit misses a point that is left out of it by about 2 meV, on average.", "The bands have a gap of 3.38 eV, against a gap of 2.71 eV in r²SCAN with spin–orbit coupling.", "The sums count the calculated bands' states within 1.2 eV of the band edges, with BoltzTraP2's limit on the Fermi function's argument (fd._FD_XMAX) set to 60. For the second set, our script finds the mean squared velocity at each energy in bins of 0.005 meV, on up to eight randomly shifted k-meshes.", "BoltzTraP2 interpolated the bands from 220 k-points that symmetry leaves distinct, and misses further points near the edges by about 2 meV. The crystal's lattice planes lie up to 43.6 Å apart, so each k-point near a band edge was put on a line of 16 across the zone, at right angles to those planes. As a check, the sums were repeated with lines of half as many, and with a Fourier series that is smoother from one line to the next, each time with other random shifts. That changes the given tables of Seebeck coefficients and conductivities by 4% or less, with a coefficient's size taken as at least 86 μV/K and at most 500. Any that it changes by over 5%, or doesn't give, is null, as is an axis's coefficient wherever its conductivity is. So is any mass or power factor that rests on one, or itself changes by over 10%, or whose best doping isn't settled.", "A Seebeck coefficient is also null where the Fermi level would lie over 0.5 eV beyond the gap, which wasn't calculated."]}, "run_times": {"this_property": ["r²SCAN+SOC single point with band energies, 5 runs (28 atoms, 36 k-points): from 20 s (bands at 5 k-points) to 63 s (bands at 14 k-points) on 16 vCPUs, summing to 3.8 min.", "Gaussian-process model of a hybrid's correction to the bands, 3 runs: 1 to 2 s each on 4 vCPUs (AMD EPYC), summing to 4 s.", "HSE06+SOC single point with band energies, 5 runs (28 atoms, 25 k-points, bands at 6 k-points, light settings): 16 to 31 min each on 16 vCPUs (Intel Xeon), summing to 1.9 h.", "r²SCAN+SOC single point with band energies, 3 runs (28 atoms, 36 k-points, bands at 60 k-points): 3.6 to 15 min each on 16 vCPUs (Intel Xeon), summing to 23 min.", "BoltzTraP2, band interpolation and Boltzmann transport, 3 runs (28 atoms, 82 bands): from 3.2 min (116 irreducible k-points) to 14 min (220 irreducible k-points) on 4 vCPUs, summing to 27 min.", "Together these used 39 vCPU-hours."]}}